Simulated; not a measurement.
{"formula": "Rb3Ce3ZrSe8", "space_group": "R-3m", "property": "electric field gradients and quadrupole couplings", "method": {"name": "r²SCAN+rVV10", "program": "dft", "known_error": "In our tests on 74 crystals, none a known magnet or with a U, 83 quadrupole couplings lay typically 10% from the measured ones, but small ones can be far off, and in four salts with nearly degenerate d orbitals Fe's Mössbauer splittings were mostly 1.6 to 3 times too large."}, "notes": ["The gradients are for atoms at rest. Vzz is the tensor's principal value of largest size. A coupling is the size of eQVzz/h, for the isotope's tabulated quadrupole moment Q (Stone, IAEA, INDC(NDS)-0833, 2021). A site's number counts its element's sites in the structure's order.", "Spin–orbit coupling is left out, which can move the gradients at and beside Ce. In our tests it moved some heavy elements' by next to nothing, and Bi's in Bi₂Se₃ by over half.", "The gradients are those of the magnetic state, whose order, uneven filling of the orbitals or slight distortion can give a site a gradient or an asymmetry that the structure's symmetry forbids. Where it makes a site's atoms differ, the largest is given. An NQR line leaves out the hyperfine field of that order, which would split it.", "The remaining notes are on the crystal's structure and ground state.", "r²SCAN leaves the 4f electron of trivalent Ce at the Fermi level, which can make an insulator a metal. A partly filled 4f shell has several states in r²SCAN, and a calculation can end in one that is up to 0.1 eV per atom above the lowest.", "Beside the open 4f shell of trivalent Ce, Eu or Yb, the gap in r²SCAN+rVV10 usually opens at the 4f levels, and was 4 to 8 times too narrow in our tests on five oxides.", "r²SCAN+rVV10 can choose the wrong magnetic order, or give one to a crystal that really has none."], "caution": "The crystal's structure or ground state is in some doubt; see the notes after the results.", "structure": {"cell": {"a": 8.526, "c": 24.064}, "sites": [["Rb", "9d", 0.5, 0, 0.5], ["Ce", "9e", 0.5, 0, 0], ["Zr", "3a", 0, 0, 0], ["Se", "6c", 0, 0, 0.2652], ["Se", "18h", 0.1538, 0.8462, 0.0636]], "relaxed_in": "r²SCAN+rVV10", "starting_structure": "a calculated one from the Alexandria database"}, "values": {"sites": {"Rb": {"Vzz_1e21_V_per_m2": -4.81, "asymmetry": 0.14, "Vzz_axis": "along c", "isotope": "87Rb", "quadrupole_coupling_size_MHz": 15.5, "highest_NQR_line_MHz": 7.79}, "Ce": {"Vzz_1e21_V_per_m2": null}, "Zr": {"Vzz_1e21_V_per_m2": 0.52, "asymmetry": 0.0, "isotope": "91Zr", "quadrupole_coupling_size_MHz": 2.21, "highest_NQR_line_MHz": 0.662}, "Se1": {"Vzz_1e21_V_per_m2": 2.44, "asymmetry": 0.0}, "Se2": {"Vzz_1e21_V_per_m2": 4.87, "asymmetry": 0.38}}}, "ground_state": {"method": "r²SCAN+rVV10", "program": "dft", "energy_above_hull_meV_per_atom": 19, "magnetic_order": "ferromagnetic", "kind_of_order_is_decided_in_this_method": false}, "notes_on_the_results": {"notes": ["In 10²¹ V/m², Vzz comes out as +5.05 (asymmetry 0.09) at Ce. That isn't given as a value, since the f shell may be partly filled, and this calculation can't be relied on for which of its orbitals are filled.", "Among the atoms of Rb, Vzz lies along 3 different directions.", "The remaining notes are on the crystal's structure and ground state.", "The magnetic order is undecided, since the states that were compared may fill their orbitals differently."]}, "run_times": {"this_property": ["r²SCAN+rVV10 single point with electric field gradients (15 atoms, 98 k-points, spin-polarised): 8.8 min on 16 vCPUs (Intel Xeon)."]}}